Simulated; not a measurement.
{"series": "Guests put into the same voids of amorphous Ru₅₀Ti₅₀, in which only the guest changes", "guest": "Nb", "host": "amorphous Ru₅₀Ti₅₀", "what": "One extra Nb atom, put in turn into each cell's roomiest void and the roomiest that lies 4.5 Å or more from that, and the lowest way that was found out of the place in which it comes to rest. That can be the site of a host atom, which it has pushed away. These are single hops, often uphill or with neighbours moving too, and not a path across the film.", "method": "Plane-wave PAW DFT in our DFT code, in neutral cells at the host's own lattice, with a Gaussian smearing of 0.1 eV and no vibrational terms. r²SCAN relaxed the atoms to about 0.025 eV/Å, and ran climbing-image elastic bands to 0.06, at the one k-point (¼, ¼, ¼) and without the program's default test that a top has only one unstable direction. Its energies are single points with a search for lower electronic states, on a shifted 2×2×2 mesh, with a smooth cutoff centred on 510 eV, and are extrapolated to no smearing. PBEsol and RPBE have the same structures, scaled to the host's volume in that functional, with no relaxation or search of their own, so a very low barrier can come out negative. They start from r²SCAN's state, or for a foreign guest from V to Ni afresh, with a moment on it.", "search": "The learned potential PET-MAD-S 1.6 let the guest fall, up to six times, to any lower state that it found within 2 Å or behind a barrier under 0.3 eV. It then pulled it in up to 16 directions until it rested in a well 2 Å or more away, and relaxed up to six of those paths. r²SCAN ran up to four of the lowest. From r²SCAN's start, another learned potential then made bands to up to 32 points around the guest, and r²SCAN ran up to three of the lowest. Where r²SCAN met a lower start, both searches proposed again from there, for up to six rounds in all. r²SCAN's lowest band from the last start that moves the guest 1.8 Å or more is given, with any that ends in a well preferred.", "definitions": "The solution energy is the cell's with the guest, less the host's and that of an atom of the guest's element. Where the host relaxed to a lower state once the guest was taken out, that state is the reference (host_settled_by_eV). The barrier is the path's top over its start, and the top over the element is the sum of those two. Any settling of the glass along the path counts in its top and end. Where the guest's resting place includes the chief moves of a still lower state, which the same cell reached once a guest was taken out in another run, that one is the reference (host_settled_in_another_run_by_eV). An element's reference is its crystal, relaxed in each functional: body-centred cubic Nb. A rate is (kT/h) exp(−barrier/kT), with that prefactor assumed, for a guest that is already at the start. It ignores the hop back, and so is no rate of diffusion. Neighbours lie within 0.45 Å of the sum of the two covalent radii. Charges and volumes are Bader's, and are null where the program warned of unstable basins at or beside the guest, and for Be, whose charges proved erratic. Moments are Hirshfeld's, and in a host that is otherwise no magnet a small one on the cell alone may be an artefact. atoms_near lists those within 3.6 Å of the guest, by their x, y and z from it in Å. band is at the one k-point, and gives each image's distance of the guest from its start in Å, and its energy in eV. Of the other bands, an unfinished one was usually stopped as too high, so its top is no saddle, and one to no well ends under 0.05 eV below its top. band's_warnings are the program's own codes. estimated_change_at_a_relaxed_volume_eV comes from the pressures and the bulk modulus, and isn't included in any value.", "lab_check": "This missed its check. In 16 scored cases in glasses of metals alone, the main method's mean barrier was on average 48% from the measured activation energy of diffusion (Hahn et al., 1987; Dörner and Mehrer, 1991; Sharma et al., 1994; Faupel et al., 2003; Rigoni et al., 2024), and too low in all, where our mark was 20%. So these single hops' barriers and rates shouldn't be taken for those of long-range diffusion. Changes between guests in one glass were off by a mean of 0.18 eV, or 65% of their measured size, and 8 of the 8 over 0.3 eV had the right sign. Ag's mean barrier in CuZr was 32% over a doubtful measurement that we had set aside beforehand. No solution energy was checked.", "known_errors": "Sites differ, so in nitrides and carbides a case's mean solution energy has a standard error of about 0.24 eV (34% of its typical size), and its mean barrier one of 0.23 eV (18%). In other hosts those are 0.16 eV (26%) and 0.18 eV (16%). A missed path leaves a barrier too high, and a missed site leaves a solution energy too high and usually its barrier too low. A settling of the glass that no run exposed counts as binding, and leaves a solution energy too low. The later rounds of the search lowered the first round's top by over 0.1 eV in 161 of 791 voids. In 5% of hops the motion across the top is chiefly the host's, so the barrier of the guest's own step may differ. In 15 cases, a search twice as hard from another seed moved 90 solution energies by a mean of 0.24 eV (31% of their mean size): 22 down and 14 up by over 0.1 eV, and at worst by 2.0. It moved 88 barriers by a mean of 0.29 eV (22% of their mean size): 22 down and 24 up by over 0.1 eV, and at worst by 2.5. It moved those 15 cases' mean barriers by a mean of 0.16 eV (12% of their mean size). Going from the one k-point to the mesh moved 1309 barriers of voids and vacancies by a mean of 0.05 eV (5% of their mean size), and a 3×3×3 mesh then moved 16 voids' barriers by a mean of 0.02 eV (1% of their mean size). VASP's r²SCAN, on the same structures, differed from 23 barriers by a mean of 0.005 eV (0.5% of their mean size). The test of a top's order left 13 voids' barriers unchanged, 12 of them in metallic glasses. Three more, in trial cells of nitrides, gave no comparison, as the repeat found a lower start. No larger cell was tried.", "the_host": {"cells": "3 periodic cells with no surface, chosen from four or five for a low energy and no strong Bragg peak, though so small a cell can be partly ordered or demixed. Learned potentials quenched them from the melt (NEP89, under 1 GPa, at about 100 K/ps; PET-MAD-S 1.6 at about 100 and 2000 K/ps). The learned PET-MAD-S 1.6 annealed each briefly and kept whichever of 510 or more local disturbances, swaps of unlike atoms among them, lowered it, and r²SCAN relaxed it to about zero stress. Such a glass can still settle further, and a deposited film can be more porous, less pure or crystalline.", "atoms_in_a_cell": {"Ru": 50, "Ti": 50}, "in_r²SCAN_without_spin": {"density_g_cm3": 8.17, "one_cell's_rough_bulk_modulus_GPa": 200, "states_at_the_Fermi_level_per_eV_and_atom": 0.7, "mean_Bader_charges_e": {"Ru": -1.29, "Ti": 1.29}}}, "over_the_voids": {"solution_energy_eV": {"count": 5, "mean": {"PBEsol": 0.21, "RPBE": 0.24}, "r²SCAN's_range": [-0.3], "r²SCAN's_standard_error": 0.25, "methods'_agreement_beyond_0.05_eV": {"on_each_member's_sign": {"agree": 5, "disagree": 0}, "on_each_pair's_order": {"agree": 10, "disagree": 0}}}, "barrier_eV": {"count": 5, "mean": {"r²SCAN": 1.32, "PBEsol": 1.32, "RPBE": 1.22}, "r²SCAN's_range": [2.86], "r²SCAN's_standard_error": 0.43, "methods'_agreement_beyond_0.05_eV": {"on_each_member's_sign": {"agree": 5, "disagree": 0}, "on_each_pair's_order": {"agree": 10, "disagree": 0}}}, "top_over_the_element_eV": {"count": 5, "mean": {"r²SCAN": 1.63, "PBEsol": 1.53, "RPBE": 1.46}, "r²SCAN's_range": [0.41, 2.65], "r²SCAN's_standard_error": 0.37, "methods'_agreement_beyond_0.05_eV": {"on_each_member's_sign": {"agree": 5, "disagree": 0}, "on_each_pair's_order": {"agree": 10, "disagree": 0}}}}, "voids": [{"cell": 1, "took_the_site_of_a_host_atom": "Ti", "solution_energy_eV": {"r²SCAN": 0.67, "PBEsol": 0.64, "RPBE": 0.58}, "barrier_eV": {"r²SCAN": 1.06, "PBEsol": 0.91, "RPBE": 0.86}, "top_over_the_element_eV": {"r²SCAN": 1.73, "PBEsol": 1.56, "RPBE": 1.45}, "end_over_start_eV": {"r²SCAN": 0.23, "PBEsol": 0.2, "RPBE": 0.18}, "log10_of_the_hop's_rate_per_s": {"100 °C": {"r²SCAN": -1.5, "PBEsol": 0.6, "RPBE": 1.2, "spread": 2.7}, "400 °C": {"r²SCAN": 5.2, "PBEsol": 6.3, "RPBE": 6.7, "spread": 1.5}}, "in_r²SCAN": {"start's_distance_from_the_void_Å": 2.4, "at_the_start": {"neighbours": {"Ru": {"count": 6, "shortest_Å": 2.53, "mean_Å": 2.88}, "Ti": {"count": 7, "shortest_Å": 2.68, "mean_Å": 2.92}}, "charge_e": 0.58, "volume_Å³": 16.3, "moment_μB": 0.0, "atoms_near": "Ru -0.53 -2.48 -0.06; Ru 2.52 0.31 -0.57; Ti -0.48 1.39 2.24; Ru -2.59 1.02 0.06; Ti 0.58 -0.54 -2.69; Ti -2.15 -0.89 1.60; Ti -0.60 2.50 -1.35; Ti 2.08 -2.05 -0.87; Ti -2.35 -1.38 -1.40; Ru -1.59 0.62 -2.55; Ti 1.74 -1.03 2.33; Ru 1.17 2.91 0.17; Ru 2.12 1.38 1.93"}, "host_atoms_displaced_over_1_Å_at_the_start": {"Ru": 3, "Ti": 1}, "rise_in_the_cell's_pressure_on_insertion_GPa": 2.59, "estimated_change_at_a_relaxed_volume_eV": {"solution_energy": -0.15, "barrier": -0.01}, "at_the_top": {"neighbours": {"Ru": {"count": 7, "shortest_Å": 2.44, "mean_Å": 2.99}, "Ti": {"count": 9, "shortest_Å": 2.79, "mean_Å": 3.17}}, "charge_e": 0.78, "volume_Å³": 16.3, "moment_μB": 0.0, "cell's_moment_μB": 0.9, "atoms_near": "Ru -1.84 0.45 -1.53; Ru 2.29 0.27 1.07; Ru -0.77 -2.44 1.08; Ti -0.96 2.62 -0.06; Ti 1.91 -2.08 0.16; Ti -2.65 -1.28 -0.10; Ti 0.87 -1.17 2.60; Ti -0.66 1.40 2.71; Ti 2.07 2.22 -0.87; Ru 0.41 1.95 -2.54; Ru -2.76 1.17 1.29; Ti 0.96 -0.37 -3.14; Ru 2.84 -0.38 -1.66; Ru 0.96 2.83 1.51"}, "moving_most_across_the_top": "Ti, 5.5 Å from the guest", "at_the_end": {"neighbours": {"Ru": {"count": 7, "shortest_Å": 2.5, "mean_Å": 2.8}, "Ti": {"count": 8, "shortest_Å": 2.8, "mean_Å": 3.19}}, "charge_e": 0.91, "volume_Å³": 14.8, "moment_μB": 0.0}, "jump_Å": 2.8, "neighbours_left_behind": 5, "other_atoms_that_moved_over_1_Å": ["Ti 3.5", "Ti 3.1", "Ti 3.0"], "band": [[0.0, 0.0], [0.2, 0.13], [0.5, 0.73], [0.8, 1.05], [1.1, 1.07], [1.3, 1.12], [1.5, 1.01], [2.1, 0.82], [2.4, 0.57], [2.6, 0.38], [2.8, 0.27]], "other_bands'_tops_eV": ["1.24", "1.30 (unfinished)", "2.77 (unfinished)", "3.72 (unfinished)"], "moved_with_spin": false, "rise_in_the_cell's_pressure_from_start_to_top_GPa": 0.09}}, {"cell": 1, "solution_energy_eV": {"r²SCAN": -0.22, "PBEsol": -0.26, "RPBE": -0.18}, "barrier_eV": {"r²SCAN": 2.86, "PBEsol": 3.0, "RPBE": 2.73}, "top_over_the_element_eV": {"r²SCAN": 2.65, "PBEsol": 2.75, "RPBE": 2.55}, "end_over_start_eV": {"r²SCAN": 2.71, "PBEsol": 2.8, "RPBE": 2.56}, "log10_of_the_hop's_rate_per_s": {"100 °C": {"r²SCAN": -25.8, "PBEsol": -27.6, "RPBE": -23.9, "spread": 3.7}, "400 °C": {"r²SCAN": -8.3, "PBEsol": -9.3, "RPBE": -7.3, "spread": 2.0}}, "in_r²SCAN": {"start's_distance_from_the_void_Å": 2.8, "at_the_start": {"neighbours": {"Ru": {"count": 7, "shortest_Å": 2.5, "mean_Å": 2.82}, "Ti": {"count": 8, "shortest_Å": 2.94, "mean_Å": 3.24}}, "charge_e": 0.92, "volume_Å³": 15.5, "moment_μB": 0.0, "atoms_near": "Ru 0.49 -2.44 -0.18; Ru -0.35 -0.68 -2.41; Ru 1.61 1.34 -1.54; Ru -1.42 0.89 2.14; Ru 2.63 -0.69 0.30; Ti 0.08 2.60 1.37; Ti 1.70 0.26 2.43; Ti -0.03 -1.94 2.37; Ti -2.56 1.83 0.04; Ti -2.18 -2.10 -1.19; Ru -2.43 -1.47 1.63; Ru 2.56 1.98 0.86; Ti 2.36 -1.14 -2.11; Ti -0.29 2.64 -2.32"}, "host_atoms_displaced_over_1_Å_at_the_start": {"Ru": 5, "Ti": 2}, "rise_in_the_cell's_pressure_on_insertion_GPa": 2.23, "estimated_change_at_a_relaxed_volume_eV": {"solution_energy": -0.11, "barrier": -0.09}, "at_the_top": {"neighbours": {"Ru": {"count": 6, "shortest_Å": 2.44, "mean_Å": 2.69}, "Ti": {"count": 7, "shortest_Å": 3.0, "mean_Å": 3.26}}, "charge_e": 1.0, "volume_Å³": 15.5, "moment_μB": 0.0, "atoms_near": "Ru -1.35 -1.98 0.50; Ru -0.82 2.29 -0.54; Ru 1.37 1.82 1.32; Ru 2.54 -0.64 0.40; Ru -2.14 -0.08 -1.63; Ti 0.30 0.57 2.93; Ti 1.17 -2.77 -0.37; Ti 2.45 1.72 -0.99; Ti 2.23 -0.80 -2.16; Ru 0.95 -2.12 2.24; Ti -0.50 1.14 -3.12; Ti -1.30 -2.55 -1.95"}, "moving_most_across_the_top": "the guest", "at_the_end": {"neighbours": {"Ru": {"count": 7, "shortest_Å": 2.49, "mean_Å": 2.84}, "Ti": {"count": 6, "shortest_Å": 2.86, "mean_Å": 3.03}}, "charge_e": 0.85, "volume_Å³": 15.4, "moment_μB": 0.0}, "jump_Å": 1.98, "neighbours_left_behind": 8, "other_atoms_that_moved_over_1_Å": ["Ti 1.6", "Ru 1.6", "Ru 1.4", "Ru 1.3", "Ti 1.1"], "band": [[0.0, 0.0], [0.6, 0.21], [0.7, 0.47], [0.3, 1.05], [1.0, 2.17], [1.1, 2.31], [1.1, 2.16], [1.4, 2.2], [1.4, 2.54], [1.6, 2.7], [2.0, 2.58]], "other_bands'_tops_eV": ["5.21 (unfinished)"], "moved_with_spin": false, "rise_in_the_cell's_pressure_from_start_to_top_GPa": 0.77}}, {"cell": 2, "solution_energy_eV": {"r²SCAN": -0.3, "PBEsol": -0.52, "RPBE": -0.4}, "barrier_eV": {"PBEsol": 0.72, "RPBE": 0.73}, "top_over_the_element_eV": {"r²SCAN": 0.41, "PBEsol": 0.2, "RPBE": 0.34}, "end_over_start_eV": {"r²SCAN": 0.3, "PBEsol": 0.17, "RPBE": 0.29}, "log10_of_the_hop's_rate_per_s": {"100 °C": {"r²SCAN": 3.3, "PBEsol": 3.2, "RPBE": 3.0, "spread": 0.3}, "400 °C": {"r²SCAN": 7.8, "PBEsol": 7.8, "RPBE": 7.6, "spread": 0.2}}, "in_r²SCAN": {"start's_distance_from_the_void_Å": 1.1, "at_the_start": {"neighbours": {"Ru": {"count": 6, "shortest_Å": 2.47, "mean_Å": 2.64}, "Ti": {"count": 7, "shortest_Å": 2.69, "mean_Å": 3.13}}, "charge_e": 0.5, "volume_Å³": 16.5, "moment_μB": 0.0, "atoms_near": "Ru 1.51 -0.04 -1.96; Ru -1.85 1.38 0.94; Ru 2.25 1.22 0.25; Ru -0.51 2.02 -1.59; Ti 0.43 -2.49 -0.92; Ru -1.09 -0.94 -2.39; Ti -1.24 -0.71 2.42; Ru 0.78 1.13 2.58; Ti 0.32 2.90 0.81; Ti -2.71 -1.50 0.08; Ti 1.50 -1.76 2.22; Ti 3.34 -1.10 -0.06; Ti -2.81 1.01 -1.89"}, "host_atoms_displaced_over_1_Å_at_the_start": {"Ru": 1}, "rise_in_the_cell's_pressure_on_insertion_GPa": 1.9, "estimated_change_at_a_relaxed_volume_eV": {"solution_energy": -0.09, "barrier": 0.02}, "at_the_top": {"neighbours": {"Ru": {"count": 7, "shortest_Å": 2.47, "mean_Å": 2.81}, "Ti": {"count": 6, "shortest_Å": 2.64, "mean_Å": 3.02}}, "charge_e": 0.7, "volume_Å³": 15.3, "moment_μB": 0.0, "atoms_near": "Ru 0.01 0.95 -2.28; Ru 1.70 1.87 -0.22; Ti -0.96 -1.77 -1.71; Ti 0.60 -1.32 2.24; Ru -2.30 1.36 -0.09; Ru -0.19 1.72 2.07; Ti -2.17 -0.17 1.96; Ru 0.73 -2.83 0.31; Ti 3.07 -0.32 -0.13; Ru 2.33 0.56 2.06; Ru 1.48 -1.74 -2.19; Ti -0.52 3.22 0.02; Ti -1.60 -2.94 1.08; Ru -2.46 0.07 -2.62"}, "moving_most_across_the_top": "the guest", "at_the_end": {"neighbours": {"Ru": {"count": 7, "shortest_Å": 2.47, "mean_Å": 2.76}, "Ti": {"count": 5, "shortest_Å": 2.81, "mean_Å": 2.96}}, "charge_e": 0.88, "volume_Å³": 14.8, "moment_μB": 0.0}, "jump_Å": 3.13, "neighbours_left_behind": 8, "other_atoms_that_moved_over_1_Å": ["Ti 2.5", "Ru 2.4", "Ru 2.3", "Ru 2.1", "Ru 1.5", "Ti 1.1"], "band": [[0.0, 0.0], [0.5, 0.44], [0.9, 0.72], [1.4], [1.8, 0.79], [1.9, 0.66], [2.0, 0.64], [2.1, 0.71], [2.2, 0.45], [2.3, 0.39], [3.1, 0.32]], "other_bands'_tops_eV": ["1.79 (unfinished)", "1.79 (unfinished)", "1.83 (unfinished)", "2.16 (unfinished)", "3.38 (unfinished)"], "moved_with_spin": false, "rise_in_the_cell's_pressure_from_start_to_top_GPa": -0.18}}, {"cell": 2, "no_barrier": "The cell has partly ordered around this guest, so this place gives no value."}, {"cell": 3, "solution_energy_eV": {"PBEsol": 0.92, "RPBE": 0.93}, "barrier_eV": {"PBEsol": 0.4, "RPBE": 0.34}, "top_over_the_element_eV": {"PBEsol": 1.32, "RPBE": 1.27}, "end_over_start_eV": {"PBEsol": -0.49, "RPBE": -0.68}, "log10_of_the_hop's_rate_per_s": {"100 °C": {"r²SCAN": 7.8, "PBEsol": 7.6, "RPBE": 8.3, "spread": 0.7}, "400 °C": {"r²SCAN": 10.3, "PBEsol": 10.2, "RPBE": 10.6, "spread": 0.4}}, "host_settled_by_eV": {"r²SCAN": 0.29}, "in_r²SCAN": {"start's_distance_from_the_void_Å": 1.3, "at_the_start": {"neighbours": {"Ru": {"count": 5, "shortest_Å": 2.53, "mean_Å": 2.94}, "Ti": {"count": 8, "shortest_Å": 2.47, "mean_Å": 2.95}}, "charge_e": 0.19, "volume_Å³": 17.5, "moment_μB": 0.0, "atoms_near": "Ti 1.57 0.44 -1.86; Ru 0.05 -2.39 0.82; Ru -1.60 1.42 -1.35; Ti -1.66 -0.21 1.93; Ti -0.18 2.41 1.20; Ru 2.77 -0.94 0.15; Ti 1.26 -0.94 2.61; Ti -1.59 -1.61 -2.05; Ti 1.36 -2.47 -1.39; Ru 1.39 2.66 -0.94; Ti 2.70 1.54 0.86; Ti -3.40 -0.08 -0.20; Ru -0.32 0.13 -3.53"}, "host_atoms_displaced_over_1_Å_at_the_start": {"Ti": 1}, "rise_in_the_cell's_pressure_on_insertion_GPa": 2.21, "estimated_change_at_a_relaxed_volume_eV": {"solution_energy": -0.1, "barrier": -0.02}, "at_the_top": {"neighbours": {"Ru": {"count": 5, "shortest_Å": 2.45, "mean_Å": 2.78}, "Ti": {"count": 7, "shortest_Å": 2.61, "mean_Å": 3.0}}, "charge_e": 0.36, "volume_Å³": 16.9, "moment_μB": 0.0, "atoms_near": "Ru -1.78 1.19 -1.19; Ru 0.35 -2.29 1.03; Ti -1.02 -0.29 2.38; Ti 2.26 -0.39 -1.25; Ti 0.44 2.30 1.46; Ti -1.27 -1.84 -1.71; Ru 0.21 0.20 -2.83; Ru 1.84 2.03 -0.91; Ti -3.01 -0.43 0.52; Ru -2.16 1.80 1.53; Ti 3.16 1.05 1.18; Ti 1.77 -1.18 2.84"}, "moving_most_across_the_top": "the guest", "at_the_end": {"neighbours": {"Ru": {"count": 6, "shortest_Å": 2.45, "mean_Å": 2.8}, "Ti": {"count": 8, "shortest_Å": 2.87, "mean_Å": 3.08}}, "charge_e": 0.73, "volume_Å³": 16.0, "moment_μB": 0.0}, "jump_Å": 2.25, "neighbours_left_behind": 5, "other_atoms_that_moved_over_1_Å": ["Ru 2.2", "Ti 1.9", "Ru 1.3"], "band": [[0.0, 0.0], [0.1, 0.11], [0.1, 0.21], [0.1, 0.23], [0.4, 0.21], [0.6, 0.38], [0.9, 0.31], [1.1, -0.04], [1.4, -0.32], [2.0, -0.56], [2.2, -0.68]], "other_bands'_tops_eV": ["0.65", "1.14 (unfinished)", "1.23 (unfinished)", "1.84 (unfinished)", "2.37 (unfinished)"], "moved_with_spin": false, "rise_in_the_cell's_pressure_from_start_to_top_GPa": 0.24}}, {"cell": 3, "solution_energy_eV": {"r²SCAN": 0.47, "PBEsol": 0.24, "RPBE": 0.26}, "barrier_eV": {"r²SCAN": 1.57, "PBEsol": 1.58, "RPBE": 1.46}, "top_over_the_element_eV": {"r²SCAN": 2.04, "PBEsol": 1.82, "RPBE": 1.72}, "end_over_start_eV": {"r²SCAN": 0.46, "PBEsol": 0.56, "RPBE": 0.44}, "log10_of_the_hop's_rate_per_s": {"100 °C": {"r²SCAN": -8.3, "PBEsol": -8.5, "RPBE": -6.8, "spread": 1.7}, "400 °C": {"r²SCAN": 1.4, "PBEsol": 1.3, "RPBE": 2.2, "spread": 0.9}}, "host_settled_in_another_run_by_eV": {"r²SCAN": 0.29}, "in_r²SCAN": {"start's_distance_from_the_void_Å": 2.0, "at_the_start": {"neighbours": {"Ru": {"count": 8, "shortest_Å": 2.4, "mean_Å": 2.96}, "Ti": {"count": 7, "shortest_Å": 2.77, "mean_Å": 3.08}}, "charge_e": 0.84, "volume_Å³": 15.4, "moment_μB": 0.0, "atoms_near": "Ru -1.44 1.27 1.43; Ru -1.83 -1.44 -1.49; Ti 2.66 0.72 0.23; Ti 0.79 -1.92 -1.84; Ru -0.13 0.49 -2.73; Ru -0.03 -2.76 0.85; Ti -2.04 -1.57 1.34; Ru 1.40 2.13 -1.43; Ti -0.79 2.82 -0.55; Ru 2.39 -1.80 0.23; Ti -2.53 1.05 -1.81; Ti 1.41 -1.40 2.63; Ru 1.03 3.03 1.10; Ru -0.70 -0.74 3.37; Ti 1.03 1.50 3.06"}, "host_atoms_displaced_over_1_Å_at_the_start": {"Ru": 2, "Ti": 6}, "rise_in_the_cell's_pressure_on_insertion_GPa": 2.17, "estimated_change_at_a_relaxed_volume_eV": {"solution_energy": -0.09, "barrier": -0.03}, "at_the_top": {"neighbours": {"Ru": {"count": 9, "shortest_Å": 2.59, "mean_Å": 3.06}, "Ti": {"count": 6, "shortest_Å": 2.5, "mean_Å": 2.94}}, "charge_e": 0.68, "volume_Å³": 15.9, "moment_μB": 0.0}, "moving_most_across_the_top": "the guest", "at_the_end": {"neighbours": {"Ru": {"count": 8, "shortest_Å": 2.55, "mean_Å": 2.79}, "Ti": {"count": 5, "shortest_Å": 2.79, "mean_Å": 3.11}}, "charge_e": 0.89, "volume_Å³": 15.1, "moment_μB": 0.0}, "jump_Å": 2.66, "neighbours_left_behind": 9, "other_atoms_that_moved_over_1_Å": ["Ti 2.9", "Ru 1.1"], "band": [[0.0, 0.0], [0.1, 0.69], [0.7, 1.18], [1.4, 1.43], [2.0, 1.38], [2.1, 1.22], [2.4, 0.85], [2.7, 1.35], [2.8, 0.74], [2.7, 0.12], [2.7, 0.39]], "band's_warnings": ["neb_end_point"], "other_bands'_tops_eV": ["1.44", "1.45", "1.45", "1.56", "2.08 (unfinished)", "3.11 (unfinished)"], "moved_with_spin": false, "rise_in_the_cell's_pressure_from_start_to_top_GPa": 0.3}}], "run_times": ["a search for paths on the learned potential PET-MAD-S 1.6 (101 atoms): 3,965 s on 16 vCPUs (Intel Xeon).", "r²SCAN relaxations and elastic bands in our DFT code, for a guest in a void, 16 runs (101 atoms): 29 to 128 s each on one H100.", "searches for saddles and their ends with a learned potential, and not DFT, 8 runs (101 atoms): 26 to 123 s each on one shared H100.", "a search for paths on the learned potential PET-MAD-S 1.6, 2 runs (101 atoms): 2,356 to 2,578 s each on 4 vCPUs (AMD EPYC).", "searches for lower electronic states, and single points in r²SCAN, PBEsol and RPBE, in our DFT code, 8 runs (100 to 101 atoms): 43 to 174 s each on one H100.", "r²SCAN relaxation of an element's crystal in our DFT code (1 atoms): 9 s on 8 vCPUs (AMD EPYC).", "PBEsol relaxation of an element's crystal in our DFT code (1 atoms): 7 s on 8 vCPUs (AMD EPYC).", "RPBE relaxation of an element's crystal in our DFT code (1 atoms): 6 s on 8 vCPUs (AMD EPYC).", "searches for lower electronic states, and single points in r²SCAN, PBEsol and RPBE, in our DFT code, 2 runs (100 atoms): 41 to 43 s each on one H200."]}